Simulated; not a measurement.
{"formula": "ZnSb2O6", "space_group": "P4_2/mnm", "property": "relaxed structure and ground state", "method": {"name": "BLYP", "program": "dft", "in_general": "The crystal is relaxed with density functional theory in a plane-wave PAW code, using BLYP, a GGA functional, with spin. DFT starts from a learned potential's guess (PET-MAD or PET-OMat) where that lies near the starting structure, and from the starting structure too where the guess goes far. A few collinear magnetic orders are tried wherever a moment survives, and the relaxation keeps the starting symmetry unless such an order lowers it. All this is at 0 K, for perfectly ordered crystals, without zero-point energy, spin–orbit coupling, a Hubbard U or long-range dispersion forces."}, "values": {"volume_Å3_per_atom": 12.2, "density_g_per_cm3": 6.12, "formation_energy_eV_per_atom": -1.308, "band_gap_eV": 0.3, "least_direct_gap_eV": 0.3, "magnetic_order": "none"}, "structure": {"cell": {"a": 4.806, "c": 9.507}, "sites": [["Zn", "2a", 0, 0, 0], ["Sb", "4e", 0, 0, 0.3319], ["O", "4f", 0.3122, 0.3122, 0], ["O", "8j", 0.3019, 0.3019, 0.3272]], "relaxed_in": "BLYP", "starting_structure": "a measured one from the Crystallography Open Database", "before_relaxation": {"space_group": "P4_2/mnm", "cell": {"a": 4.664, "c": 9.263}, "sites": [["Zn", "2a", 0, 0, 0], ["Sb", "4e", 0, 0, 0.3322], ["O", "4f", 0.315, 0.315, 0], ["O", "8j", 0.304, 0.304, 0.325]]}}, "measured": ["Measured at an unlisted temperature: a = 4.664 Å and c = 9.263 Å (Ercit et al., The Canadian Mineralogist, 2002; COD 9004697). The relaxed volume is 9.0% larger. In the measured cell, the relaxed fractional coordinates put every atom within 0.03 Å of its measured place."], "notes_on_the_results": {"notes": ["Relaxed ZnSb₂O₆: space group P4_2/mnm, 18 atoms in the primitive cell, 12.20 Å³ per atom, 6.12 g/cm³", "Neighbours: Zn has 6 O at 2.12 Å [ZnO₆ octahedron, angles 79 to 101°]. Sb has 6 O (2 at 2.02 and 4 at 2.05 Å) [SbO₆ octahedron, angles 77 to 100°]. O1 has 2 Sb at 2.05 Å and 1 Zn at 2.12 Å. O2 has 2 Sb at 2.02 and 2.05 Å and 1 Zn at 2.12 Å. The shortest Zn–Sb distance is 3.16 Å and Sb–Sb 3.20 Å.", "Formation energy: −1.308 eV per atom, from hcp Zn (space group P6_3/mmc), rhombohedral Sb (space group R-3m) and O₂ molecules.", "Magnetism: no moments survive from a start with parallel spins.", "Band gap (BLYP): 0.30 eV, direct, at Γ."]}, "run_times": {"this_calculation": ["BLYP single point, 5 runs (18 atoms): from 6 s (75 k-points, light settings) to 17 s (256 k-points) on 4 vCPUs, summing to 53 s.", "BLYP relaxation, 2 runs (18 atoms): 14 s (75 k-points, 7 steps) and 14 s (100 k-points, 2 steps) on 4 vCPUs (Intel Xeon).", "BLYP single point with band energies, 2 runs (18 atoms, 100 k-points): 6 s (bands at 3 k-points) and 14 s (bands at 65 k-points) on 4 vCPUs (Intel Xeon).", "Together these used 6.7 vCPU-minutes."]}}